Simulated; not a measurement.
{"formula": "Rh4AgZn5", "space_group": "P4/mmm", "property": "relaxed structure and formation energy", "method": {"name": "r²SCAN", "program": "dft", "known_error": "On alloys and other crystals with few anions or none in our tests, it missed measured formation enthalpies by 0.05 eV per atom and volumes by 1.5% on average. Its competing phases and elements may have used any of our builds. Put on one zero, their energies agreed within 0.13 meV per atom in nine of ten, but about one magnetic run in fifty ended in another state."}, "notes": ["A learned potential took the relaxation's first steps, and DFT finished it. No distortion of lower symmetry was looked for, except any that an order of spins or orbitals brings, so the crystal may be unstable against one.", "The hull is built from a list of measured and predicted phases of these elements, in the same method. Most of those were relaxed by a learned potential and then loosely by DFT, which in a few left the potential's cell as it was.", "In our tests the cohesive energies of 22 transition metals missed by 0.4 eV per atom on average, and a compound carries its elements' errors in proportion.", "The states at the Fermi level are averaged over about 0.1 eV.", "A label such as Rh1 counts that element's sites, in the structure's order.", "The formation energy is relative to fcc Rh, fcc Ag and hcp Zn.", "Our list of phases has no other structure of this formula, so none was compared."], "structure": {"cell": {"a": 3.031, "c": 14.932}, "sites": [["Rh", "2g", 0, 0, 0.2048], ["Rh", "2g", 0, 0, 0.4023], ["Ag", "1a", 0, 0, 0], ["Zn", "1d", 0.5, 0.5, 0.5], ["Zn", "2h", 0.5, 0.5, 0.1137], ["Zn", "2h", 0.5, 0.5, 0.3052]], "relaxed_in": "r²SCAN", "before_relaxation": {"source": "a calculated one from the Alexandria database", "space_group": "P4/mmm", "cell": {"a": 3.07, "c": 15.132}, "sites": [["Rh", "2g", 0, 0, 0.2051], ["Rh", "2g", 0, 0, 0.402], ["Ag", "1a", 0, 0, 0], ["Zn", "1d", 0.5, 0.5, 0.5], ["Zn", "2h", 0.5, 0.5, 0.1141], ["Zn", "2h", 0.5, 0.5, 0.3054]]}}, "values": {"formation_energy_eV_per_atom": -0.385, "energy_above_hull_meV_per_atom": 23, "cohesive_energy_eV_per_atom": 3.58, "band_gap_eV": 0.0, "states_at_fermi_level_per_eV_per_atom": 0.34, "unenhanced_sommerfeld_coefficient_mJ_per_K2_per_mol_of_atoms": 0.81, "density_g_per_cm3": 10.25, "volume_Å3_per_atom": 13.72, "magnetic_order": "none", "dimensions_of_bonding": 3, "is_polar": false, "nearest_neighbours_Å": {"Rh–Zn": 2.54, "Ag–Zn": 2.73}, "neighbours": {"Rh1": "8 Zn (4 at 2.54 and 4 at 2.62 Å), 5 Rh (1 at 2.95 and 4 at 3.03 Å) and 1 Ag at 3.06 Å", "Rh2": "8 Zn at 2.59 Å and 6 Rh (1 at 2.92, 1 at 2.95 and 4 at 3.03 Å)", "Ag": "8 Zn at 2.73 Å, 4 Ag at 3.03 Å and 2 Rh at 3.06 Å", "Zn1": "8 Rh at 2.59 Å and 6 Zn (2 at 2.91 and 4 at 3.03 Å)", "Zn2": "4 Rh at 2.54 Å, 4 Ag at 2.73 Å and 5 Zn (1 at 2.86 and 4 at 3.03 Å)", "Zn3": "8 Rh (4 at 2.59 and 4 at 2.62 Å) and 6 Zn (1 at 2.86, 1 at 2.91 and 4 at 3.03 Å)"}, "lowest_mixture_of_other_formulas": [{"formula": "Rh5AgZn6", "space_group": "Immm", "share_of_atoms": 0.6, "formation_energy_eV_per_atom": -0.414, "structure_is_from": "Alexandria"}, {"formula": "Rh3AgZn4", "space_group": "P4/mmm", "share_of_atoms": 0.4, "formation_energy_eV_per_atom": -0.398, "structure_is_by_analogy": true}], "energy_above_that_mixture_meV_per_atom": 23}, "notes_on_the_results": {"notes": ["No lower state came from starting with parallel or opposed spins."]}, "run_times": {"relaxation_and_ground_state": ["The learned potential PET-MAD, first guess at the structure, which DFT may not use (10 atoms): 11 s on 4 vCPUs (Intel Xeon).", "r²SCAN single point, 10 runs: from 7 s (10 atoms, 256 k-points, light settings) to 36 s (20 atoms, 128 k-points, spin-polarised, light settings) on 4 vCPUs (AMD EPYC), summing to 3.2 min.", "r²SCAN single point (20 atoms, 128 k-points, spin-polarised, light settings): 16 s on 16 vCPUs (AMD EPYC).", "r²SCAN relaxation (10 atoms, 288 k-points, 4 steps): 18 s on 4 vCPUs (AMD EPYC).", "r²SCAN relaxation (10 atoms, 676 k-points, 4 steps): 11 s on 16 vCPUs (AMD EPYC).", "r²SCAN single point with band energies (10 atoms, 324 k-points, bands at 169 k-points): 10 s on 16 vCPUs (AMD EPYC).", "Together these used 25 vCPU-minutes."]}}